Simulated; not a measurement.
{"formula": "Li3RhPa2Se6", "space_group": "C2/m", "property": "band gap", "method": {"name": "HSE06, without phonons or spin–orbit coupling", "program": "dft", "known_error": "We have no test on such magnets, and in our tests on four magnetic dioxides of actinides HSE06 missed the measured gap by 0.3 eV on average."}, "notes": ["The least direct gap is taken within one spin.", "HSE06's band edges were sought on its k-mesh, at points where the ground state's bands lie at or near their edges, and where its own levels pointed to a narrower gap. So a place that symmetry doesn't fix is usually taken from those bands, and is only rough.", "HSE06 with spin–orbit coupling isn't set up here for magnets.", "Spin–orbit coupling, which is left out, splits a partly filled f shell, and may change this gap markedly.", "Coordinates of k are in the reciprocal axes of the conventional cell.", "The remaining notes are on the crystal's structure and ground state.", "Few compounds of Pa have been made, so a missing competing phase is likelier than usual.", "A partly filled 5f shell has several states in r²SCAN, and a calculation can end in one that is up to 0.1 eV per atom above the lowest, with another gap and another ranking of the magnetic orders.", "r²SCAN puts the filled 5f levels of protactinium too high and the empty ones too low, which can close a gap, and then makes its magnetic order unreliable.", "r²SCAN can give a metal moments that are too large, or that the real one lacks, and can choose the wrong order."], "caution": "Some of these results are doubtful; see the notes after them.", "structure": {"cell": {"a": 17.543, "b": 3.891, "c": 7.476, "beta": 92.71}, "sites": [["Li", "2a", 0, 0, 0], ["Li", "4i", 0.32, 0, 0.1093], ["Rh", "2c", 0, 0, 0.5], ["Pa", "4i", 0.3662, 0, 0.5945], ["Se", "4i", 0.1448, 0, 0.1212], ["Se", "4i", 0.2003, 0, 0.6503], ["Se", "4i", 0.4711, 0, 0.2859]], "relaxed_in": "r²SCAN", "starting_structure": "a calculated one from the Alexandria database"}, "values": {"band_gap_eV": 0.24, "gap_type": "indirect", "valence_top_at": "zone-boundary point k = (0, 0, 0.5)", "conduction_bottom_at": "near k = (0.78, 0, 0.08)", "least_direct_gap_eV": 0.39, "least_direct_gap_at": "near k = (0.69, 0, 0.05)", "band_gap_with_spin_orbit_eV": null, "sizes_of_the_largest_moments_within_atomic_spheres_μB": {"Pa": 0.9}}, "ground_state": {"method": "r²SCAN", "program": "dft", "energy_above_hull_meV_per_atom": 41, "band_gap_eV": 0.0, "band_gap_with_spin_orbit_eV": 0.0, "magnetic_order": "ferromagnetic", "kind_of_order_is_decided_in_this_method": false}, "notes_on_the_results": {"notes": ["Both edges belong to the majority spin.", "HSE06 can hold up moments and open a false gap in a compound of a 4d or 5d metal that is really a metal, as many ruthenates and molybdates are.", "The remaining notes are on the crystal's structure and ground state.", "The ground state's moments on protactinium are the spins alone, without the orbital moments that spin–orbit coupling brings. The real moments on protactinium, and their order, may be quite different, or they may vanish.", "The magnetic order is undecided, since the lowest states are too close to rank with confidence."]}, "run_times": {"this_property": ["HSE06 single point with band energies, 4 runs (12 atoms, 80 k-points, spin-polarised): from 29 min (bands at 5 k-points) to 44 min (bands at 10 k-points) on 16 vCPUs (Intel Xeon), summing to 2.3 h.", "HSE06 single point with band energies (12 atoms, 80 k-points, bands at 10 k-points, spin-polarised): 21 min on 32 vCPUs (Intel Xeon).", "PBEsol+U single point, 2 runs (12 atoms, 10 k-points, spin-polarised): 8 to 72 s each on 4 vCPUs (AMD EPYC).", "PBEsol+U search for the lowest filling of the orbitals (12 atoms, 10 k-points, spin-polarised, light settings): 84 s on 4 vCPUs (AMD EPYC).", "Together these used 48 vCPU-hours."]}}